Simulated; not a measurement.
{"formula": "Bi12GeO20", "space_group": "I23", "property": "the electronic and static permittivities, Born charges and optical vibrations at Γ", "method": {"name": "the dielectric response, starting from the crystal as relaxed in RPBE", "program": "our DFT code", "run_in": "RPBE", "as_run": ["Our DFT code calculated the response to a field and the vibrations at Γ by perturbation theory in RPBE, for the relaxed crystal."], "by_quantity": ["birefringence: RPBE, of the electrons alone, at long wavelengths; in size", "refractive index: RPBE, of the electrons alone, at long wavelengths"], "in_general": "Perturbation theory gives the electronic permittivity and, except in most magnets, the Born charges. Where it can't take the ground state's functional, another stands in. Harmonic vibrations give the ions' part. Against measurements, r²SCAN's electronic permittivity was typically 5% off (HSE06's 2%), at worst 31% high or 66% low, and the top frequency 3%. Across 120 crystals, r²SCAN's static permittivity was typically 4% off below 20, and 21% above. Our DFT code gives the electrons' response and force constants. A repeat uses VASP. Our own scripts take slopes where runs give only forces or Berry phases, impose symmetry and sum rules, find the modes, and apply Gonze and Lee's formulas."}, "notes": ["Our DFT code calculated the response to a field and the vibrations at Γ by perturbation theory in RPBE, for the relaxed crystal."], "caution": "Some of these results are doubtful; see the notes after them.", "structure": {"cell": {"a": 10.511}, "sites": [["Bi", "24f", 0.0192, 0.1793, 0.6826], ["Ge", "2a", 0, 0, 0], ["O", "8c", 0.0996, 0.0996, 0.0996], ["O", "8c", 0.3041, 0.3041, 0.3041], ["O", "24f", 0.0111, 0.3677, 0.2587]], "relaxed_in": "RPBE", "starting_structure": "a measured one from the Crystallography Open Database"}, "values": {"electronic_permittivity": 5.93, "static_permittivity": null, "refractive_index": 2.435, "birefringence": 0, "lowest_optical_vibration_at_Γ_in_cm⁻¹": 23, "highest_vibration_at_Γ_without_the_longitudinal_shift_in_cm⁻¹": 639, "highest_vibration_at_Γ_with_the_longitudinal_shift_in_cm⁻¹": 639}, "notes_on_the_results": {"notes": ["Electronic permittivity ε∞, with the ions held: 5.93. Well below the gap and above the vibrations, the mean gives a refractive index of 2.435.", "Born charges in e, as means over directions: Bi +4.15 (principal values +3.12, +4.24 and +5.09), Ge +3.16, O1 −2.60, O2 −2.79 (principal values −3.60, −3.60 and −1.17), O3 −2.62 (principal values −4.07, −2.48 and −1.31).", "The static permittivity is too unsure to count as a result. It rests on a polar vibration so soft, at 23 cm⁻¹, that a small error in the forces would change it by more than a fifth. As calculated, the static permittivity would be 83.2. The polar vibrations' mean frequency, weighted by what each adds and taken over inverse squares, is only roughly 30 cm⁻¹.", "Optical vibrations at Γ, without the longitudinal shift, run from 23 to 639 cm⁻¹, and number 96. The lowest one's kinetic energy is 88% Bi and 12% O, and the highest one's 100% O. With the field that a long polar wave brings, the polar vibrations reach 623 cm⁻¹ at most, so the highest frequency is still the 639 of one that isn't polar."], "on_the_method": {"caveats": ["The static permittivity is too unsure to count as a result. It rests on a polar vibration so soft, at 23 cm⁻¹, that a small error in the forces would change it by more than a fifth."]}}, "run_times": {"this_calculation": ["Our DFT code, RPBE DFPT Γ-point phonons, permittivity and Born charges with their ground state (33 atoms, 3×3×3 k-mesh, 4×4×4 k-mesh for the field's response in a reduced basis): 16 min on 16 vCPUs (Intel Xeon)."]}}